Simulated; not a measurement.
{"material": "amorphous Ta₀.₉Zn₀.₁O₂.₃₅ on 4H-SiC", "family": "amorphous insulators on GaN and silicon carbide", "design": {"channel": "4H-SiC", "host": "Ta", "guest": "Zn", "share": 0.1, "nitrogen": 0}, "what": "one cell of amorphous Ta₀.₉Zn₀.₁O₂.₃₅", "formula": "Ta26Zn3O68", "method": "Quenched from the melt with the learned potential PET-MAD, which also gave the vibrations, and relaxed with its cell in r²SCAN (our DFT code). The gap with vibrations is from one snapshot, so its difference from the gap at rest is noisy. A gap is at Γ. It passes over one filled level for every 20 anions, and up to as many empty ones that are spread over fewer than ten atoms. The optical permittivity is from r²SCAN in VASP.", "check_against_measurements": {"summary": "Barriers for holes were compared with 18 photoemission values from three groups, mostly of simple oxides on GaN. A change of insulator within one group's values was 0.63 eV off, against 1.03 eV for predicting no change, but among the metal oxides alone it was hardly better than predicting no change. Barriers for electrons failed the same check (1.6 eV off, no better than no change), and oxynitrides, the interface's own dipole and the other properties are unchecked.", "properties": {"barrier for holes": {"bar": "missed, with an error in a change of 0.63 eV, where 0.5 was allowed and predicting no change gives 1.03", "least_change_taken_as_resolved": "0.65 eV"}}, "failed": {"barrier for electrons": "an error in a change of 1.63 eV, against a bar of 0.50 and 1.60 for predicting no change"}}, "known_limit": "Against 12 measured cases on GaN and SiC, ten of this method's conduction edges were within about 0.8 eV, as often high as low. MgO's was about 3 eV too low, and that of an oxide of Al and Ti 1.5 eV too high. So a change in the barrier for electrons between insulators was no better than predicting none.", "caveats": ["By our own rule, a cell is partly crystallised if its cations' strongest Bragg peak is over half a perfect crystal's. Glassy ones have 0.15 to 0.4 of it, and some lie between.", "The hybrid's gaps of these glasses can miss those of real films by about 2 eV either way. Silica's is 9.9 eV against a measured 8.9 (Afanas'ev and Stesmans, 2000), and MgO's barriers on GaN are 2.3 eV for holes and 0.1 for electrons, against a measured 1.2 and 2.8 (Supardan and colleagues, 2019)."], "quench_ps": 13.8, "partly_crystallised": false, "density_g_cm3": 6.661, "optical_permittivity_zz": 3.822, "gap_ev": {"r2scan": 3.865, "hse06": 4.797, "dielectric_dependent_pbe0": 5.672, "dielectric_dependent_pbe0_with_vibrations": 5.548}, "cations": {"Ta": {"anions_around": 5.346, "median_bond_angstrom": 1.951}, "Zn": {"anions_around": 4.333, "median_bond_angstrom": 1.973}}, "largest_force_left_ev_angstrom": 0.038, "structure_from_learned_potential": {"lattice_angstrom": [[11.394, 0.0, 0.0], [0.0, 11.394, 0.0], [0.0, 0.0, 11.394]], "sites_fractional": [["O", 0.8175, 0.2717, 0.1979], ["O", 0.5716, 0.5359, 0.2953], ["O", 0.4178, 0.7457, 0.3336], ["O", 0.9969, 0.6561, 0.9353], ["Ta", 0.2097, 0.3895, 0.2917], ["O", 0.2248, 0.8656, 0.2245], ["O", 0.5106, 0.238, 0.8192], ["Ta", 0.3878, 0.8395, 0.2141], ["Ta", 0.4811, 0.5948, 0.6831], ["O", 0.6261, 0.6729, 0.6712], ["O", 0.2836, 0.3029, 0.162], ["Ta", 0.7587, 0.2122, 0.3444], ["O", 0.2832, 0.483, 0.9876], ["O", 0.5114, 0.6761, 0.8584], ["O", 0.3707, 0.7483, 0.6948], ["Ta", 0.6582, 0.7676, 0.8078], ["O", 0.4495, 0.5986, 0.5289], ["O", 0.6993, 0.889, 0.7051], ["Ta", 0.0725, 0.6257, 0.4544], ["O", 0.0337, 0.4819, 0.558], ["O", 0.1838, 0.0907, 0.2411], ["O", 0.3081, 0.2394, 0.9297], ["Ta", 0.5059, 0.3776, 0.3453], ["O", 0.0909, 0.2341, 0.6309], ["Zn", 0.2512, 0.2293, 0.566], ["Ta", 0.0964, 0.7831, 0.9287], ["O", 0.0906, 0.2043, 0.0192], ["O", 0.092, 0.0659, 0.4666], ["Ta", 0.0003, 0.378, 0.6763], ["O", 0.2387, 0.7155, 0.9424], ["O", 0.7909, 0.5283, 0.2194], ["O", 0.2003, 0.2954, 0.4173], ["O", 0.2406, 0.9079, 0.5344], ["Ta", 0.1739, 0.9362, 0.3714], ["Ta", 0.96, 0.1394, 0.5506], ["Ta", 0.6665, 0.8714, 0.1044], ["O", 0.7281, 0.4942, 0.9924], ["O", 0.1178, 0.3946, 0.8042], ["Ta", 0.6365, 0.4959, 0.1423], ["O", 0.9515, 0.4304, 0.0196], ["O", 0.3557, 0.5321, 0.7972], ["Zn", 0.5458, 0.6675, 0.4092], ["Ta", 0.9509, 0.2787, 0.0929], ["Ta", 0.935, 0.9379, 0.1635], ["Ta", 0.3891, 0.6171, 0.9644], ["O", 0.5998, 0.1019, 0.0044], ["O", 0.0164, 0.9397, 0.3047], ["O", 0.8173, 0.9557, 0.0055], ["O", 0.6196, 0.8638, 0.9433], ["O", 0.9512, 0.1041, 0.1593], ["O", 0.0598, 0.3289, 0.2163], ["O", 0.1221, 0.7742, 0.4049], ["O", 0.4427, 0.2226, 0.3294], ["O", 0.1351, 0.5366, 0.334], ["O", 0.8917, 0.4647, 0.7791], ["Ta", 0.4799, 0.0824, 0.417], ["Ta", 0.23, 0.1646, 0.0998], ["O", 0.6812, 0.715, 0.1402], ["O", 0.0534, 0.8961, 0.0379], ["Zn", 0.049, 0.1685, 0.3077], ["O", 0.532, 0.9237, 0.1792], ["O", 0.3645, 0.9821, 0.3527], ["O", 0.1223, 0.8542, 0.7807], ["O", 0.7951, 0.0937, 0.4783], ["O", 0.5502, 0.4419, 0.7028], ["O", 0.3598, 0.4551, 0.3106], ["O", 0.6789, 0.3374, 0.3985], ["O", 0.5011, 0.5365, 0.0515], ["O", 0.4057, 0.1537, 0.5526], ["O", 0.894, 0.0264, 0.647], ["O", 0.4793, 0.3674, 0.5049], ["O", 0.6289, 0.1114, 0.3283], ["O", 0.3999, 0.7387, 0.0844], ["O", 0.4204, 0.0088, 0.8194], ["O", 0.6957, 0.7346, 0.3784], ["O", 0.7865, 0.6867, 0.8633], ["Ta", 0.7102, 0.0391, 0.6194], ["Ta", 0.8108, 0.677, 0.2834], ["O", 0.8813, 0.2758, 0.6305], ["O", 0.9178, 0.6436, 0.4127], ["O", 0.9127, 0.7637, 0.1846], ["Ta", 0.5025, 0.2885, 0.6567], ["O", 0.5827, 0.9902, 0.5207], ["Ta", 0.8679, 0.539, 0.9212], ["Ta", 0.7505, 0.0936, 0.9405], ["O", 0.3296, 0.3209, 0.6988], ["Ta", 0.2282, 0.8034, 0.6566], ["O", 0.9278, 0.2305, 0.4034], ["O", 0.7241, 0.0943, 0.7859], ["O", 0.7734, 0.9409, 0.2153], ["O", 0.5875, 0.3487, 0.1795], ["Ta", 0.4467, 0.1202, 0.9202], ["O", 0.8479, 0.2204, 0.9635], ["O", 0.1482, 0.6724, 0.6061], ["O", 0.349, 0.0592, 0.0548], ["Ta", 0.2732, 0.3853, 0.849], ["O", 0.6306, 0.1919, 0.6153]]}, "structure_after_r2scan": {"lattice_angstrom": [[11.492, -0.071, 0.134], [-0.071, 11.3, 0.135], [0.134, 0.135, 11.5]], "sites_fractional": [["O", 0.8187, 0.2712, 0.1943], ["O", 0.5695, 0.5389, 0.2946], ["O", 0.419, 0.7444, 0.323], ["O", 0.9867, 0.665, 0.9338], ["Ta", 0.2105, 0.3888, 0.2908], ["O", 0.2286, 0.8697, 0.2241], ["O", 0.5062, 0.2397, 0.819], ["Ta", 0.3897, 0.8432, 0.2066], ["Ta", 0.4745, 0.601, 0.6793], ["O", 0.6183, 0.6798, 0.6674], ["O", 0.2864, 0.301, 0.1631], ["Ta", 0.7578, 0.2115, 0.3425], ["O", 0.2853, 0.4757, 0.9902], ["O", 0.5022, 0.683, 0.8544], ["O", 0.3602, 0.7467, 0.689], ["Ta", 0.6544, 0.7655, 0.8072], ["O", 0.4447, 0.6021, 0.5266], ["O", 0.6965, 0.8916, 0.7074], ["Ta", 0.0726, 0.6236, 0.454], ["O", 0.0396, 0.478, 0.5604], ["O", 0.1837, 0.0899, 0.244], ["O", 0.3097, 0.2341, 0.9336], ["Ta", 0.5051, 0.3793, 0.3442], ["O", 0.0908, 0.2289, 0.6298], ["Zn", 0.2521, 0.2294, 0.5667], ["Ta", 0.0963, 0.7853, 0.9331], ["O", 0.0948, 0.2066, 0.0221], ["O", 0.0837, 0.0652, 0.4598], ["Ta", 0.0045, 0.3726, 0.6792], ["O", 0.2316, 0.7076, 0.9493], ["O", 0.7887, 0.5251, 0.2229], ["O", 0.2004, 0.2935, 0.417], ["O", 0.2325, 0.9141, 0.5325], ["Ta", 0.1739, 0.9377, 0.3678], ["Ta", 0.9571, 0.1411, 0.5475], ["Ta", 0.6725, 0.8686, 0.1052], ["O", 0.7309, 0.4932, 0.9954], ["O", 0.1202, 0.3875, 0.806], ["Ta", 0.6363, 0.5036, 0.1411], ["O", 0.954, 0.4342, 0.0186], ["O", 0.3542, 0.5311, 0.8002], ["Zn", 0.5433, 0.6702, 0.4047], ["Ta", 0.9548, 0.2807, 0.0926], ["Ta", 0.9375, 0.9367, 0.1651], ["Ta", 0.3851, 0.6164, 0.9657], ["O", 0.6058, 0.1079, 0.0047], ["O", 0.0181, 0.9316, 0.3025], ["O", 0.819, 0.9591, 0.0091], ["O", 0.6308, 0.8595, 0.9452], ["O", 0.954, 0.1045, 0.1646], ["O", 0.0628, 0.3312, 0.2141], ["O", 0.1278, 0.7722, 0.4032], ["O", 0.4435, 0.2217, 0.3322], ["O", 0.14, 0.5363, 0.3366], ["O", 0.8971, 0.4603, 0.7815], ["Ta", 0.4799, 0.0809, 0.4203], ["Ta", 0.2325, 0.1646, 0.1007], ["O", 0.682, 0.7095, 0.1424], ["O", 0.0557, 0.8999, 0.04], ["Zn", 0.0469, 0.1695, 0.3077], ["O", 0.5375, 0.9242, 0.1739], ["O", 0.3679, 0.981, 0.3541], ["O", 0.1258, 0.8567, 0.7853], ["O", 0.7919, 0.0961, 0.4796], ["O", 0.5435, 0.4459, 0.698], ["O", 0.3608, 0.4531, 0.3063], ["O", 0.6764, 0.3347, 0.3945], ["O", 0.5028, 0.5443, 0.0503], ["O", 0.4058, 0.1541, 0.5551], ["O", 0.8904, 0.0239, 0.6421], ["O", 0.4786, 0.37, 0.5034], ["O", 0.6289, 0.1071, 0.3303], ["O", 0.3956, 0.7429, 0.0789], ["O", 0.433, 0.0023, 0.8331], ["O", 0.6969, 0.731, 0.3782], ["O", 0.781, 0.6782, 0.85], ["Ta", 0.707, 0.043, 0.6215], ["Ta", 0.8126, 0.6722, 0.2862], ["O", 0.8833, 0.2754, 0.6314], ["O", 0.9199, 0.6394, 0.4118], ["O", 0.9124, 0.7597, 0.1821], ["Ta", 0.499, 0.291, 0.6559], ["O", 0.5792, 0.9925, 0.5288], ["Ta", 0.8688, 0.5391, 0.9177], ["Ta", 0.7554, 0.097, 0.9391], ["O", 0.3276, 0.3184, 0.7007], ["Ta", 0.22, 0.8054, 0.6543], ["O", 0.9238, 0.2345, 0.4007], ["O", 0.7313, 0.0965, 0.7857], ["O", 0.7758, 0.9353, 0.217], ["O", 0.5863, 0.3538, 0.1795], ["Ta", 0.4526, 0.1188, 0.9265], ["O", 0.858, 0.2201, 0.9633], ["O", 0.1361, 0.677, 0.6065], ["O", 0.3532, 0.0573, 0.0631], ["Ta", 0.2733, 0.3812, 0.8508], ["O", 0.6282, 0.1952, 0.6196]]}, "run_times": ["r²SCAN and HSE06 on the channel's crystal in our DFT code (8 atoms): 8 s on 16 vCPUs (Intel Xeon).", "melt, quench and vibrations of the glass with PET-MAD, 6 runs (97 atoms): 1,126 to 2,137 s each on 4 vCPUs (AMD EPYC, Intel Xeon).", "r²SCAN relaxation of the glass in our DFT code, 6 runs (97 atoms): 200 to 840 s each on 16 vCPUs (Intel Xeon).", "levels of the glass in our DFT code, once with HSE06 and twice with dielectric-dependent PBE0, 6 runs (97 atoms): 305 to 624 s each on 16 vCPUs (Intel Xeon).", "melt and quench of the insulator on the channel with PET-MAD, 10 runs (277 atoms): 1,338 to 4,144 s each on 16 vCPUs (AMD EPYC).", "r²SCAN relaxation of the stack in our DFT code, 10 runs (373 atoms): 227 to 545 s each on 16 vCPUs (Intel Xeon)."]}